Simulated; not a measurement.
{"formula": "BiNiRhO6", "space_group": "P4_2nm", "property": "electric field gradients and quadrupole couplings", "method": {"name": "r²SCAN+U (U = 2.4 eV on Ni)", "program": "our DFT code", "known_error": "In our tests on 74 crystals, none a known magnet or with a U, 83 quadrupole couplings lay typically 10% from the measured ones, but small ones can be far off, and in four salts with nearly degenerate d orbitals Fe's Mössbauer splittings were mostly 1.6 to 3 times too large."}, "notes": ["The gradients are for atoms at rest. Vzz is the tensor's principal value of largest size. A coupling is the size of eQVzz/h, for the isotope's tabulated quadrupole moment Q (Stone, IAEA, INDC(NDS)-0833, 2021, and for Bi arXiv:2503.19488). A site's number counts its element's sites in the structure's order. The gradients are calculated with harder PAW data than usual, which can change the gradients at elements other than Bi by about a tenth.", "Spin–orbit coupling is left out, which can move the gradients at and beside Bi. In our tests it moved some heavy elements' by next to nothing, and Bi's in Bi₂Se₃ by over half.", "The gradient at Ni is less sure than the known error says. In our repeats of gradients over 0.3 × 10²¹ V/m² that passed our other checks, our DFT code's and VASP's sizes differed by over a quarter at 17 of 48 sites of Ni and 12 of 44 of Ir, against 4% of all others.", "The gradients are those of the magnetic state, whose order, uneven filling of the orbitals or slight distortion can give a site a gradient or an asymmetry that the structure's symmetry forbids. Where it makes a site's atoms differ, the largest is given. An NQR line leaves out the hyperfine field of that order, which would split it.", "The remaining notes are on the crystal's structure and ground state.", "The magnetic orders were compared without spin–orbit coupling, which is strong on Rh, and can change which is lowest.", "r²SCAN+U can choose the wrong magnetic order, or give one to a crystal that really has none."], "caution": "Some of these results are doubtful; see the notes after them.", "values": {"sites": {"Bi": {"Vzz_1e21_V_per_m2": 19.4, "asymmetry": 0.2, "Vzz_axis": "at right angles to c", "isotope": "209Bi", "quadrupole_coupling_size_MHz": 198, "highest_NQR_line_MHz": 32.9}, "Ni": {"Vzz_1e21_V_per_m2": -1.13, "asymmetry": 0.34, "isotope": "61Ni", "quadrupole_coupling_size_MHz": 4.42, "highest_NQR_line_MHz": 2.25}, "Rh": {"Vzz_1e21_V_per_m2": 12.4, "asymmetry": 0.03}, "O1": {"Vzz_1e21_V_per_m2": -9.49, "asymmetry": 0.92, "isotope": "17O", "quadrupole_coupling_size_MHz": 5.88, "highest_NQR_line_MHz": 1.58}, "O2": {"Vzz_1e21_V_per_m2": -9.64, "asymmetry": 0.54, "isotope": "17O", "quadrupole_coupling_size_MHz": 5.97, "highest_NQR_line_MHz": 1.7}, "O3": {"Vzz_1e21_V_per_m2": -10.3, "asymmetry": 0.83, "isotope": "17O", "quadrupole_coupling_size_MHz": 6.37, "highest_NQR_line_MHz": 1.73}}}, "structure": {"cell": {"a": 4.659, "c": 9.504}, "sites": [["Bi", "2a", 0, 0, 0], ["Ni", "2a", 0, 0, 0.3312], ["Rh", "2a", 0, 0, 0.6675], ["O", "4c", 0.1818, 0.1818, 0.5024], ["O", "4c", 0.1952, 0.1952, 0.8199], ["O", "4c", 0.207, 0.207, 0.1712]], "relaxed_in": "r²SCAN+U (U = 2.4 eV on Ni)", "starting_structure": "a calculated one from the Alexandria database"}, "ground_state": {"method": "r²SCAN+U", "program": "our DFT code", "energy_above_hull_meV_per_atom": 55, "magnetic_order": "antiferromagnetic"}, "notes_on_the_results": {"notes": ["By Löwdin's projections, Bi's p orbital along the axis of Vzz holds 0.53 electrons, and the two across it 0.55 each on average. These counts move charge from anions to cations, so they compare only between sites with like neighbours, and to about 0.03 electron. In our tests an imbalance of under 0.2 electron followed the gradient poorly.", "Where the asymmetry is near 1, Vzz's sign and axis say little.", "The remaining notes are on the crystal's structure and ground state.", "The electrons with a U may settle in several states, and this is the lowest that a search found in this cell.", "The ground state's band edges weren't searched for again with spin–orbit coupling, so its gap with that may be too wide.", "The crystal has moments on Rh, which has no U, and in our tests on such compounds the gap in r²SCAN+U was typically a third of HSE06's."]}, "run_times": {"this_property": ["Our DFT code, r²SCAN+U single point with electric field gradients (36 atoms, 128 k-points, spin-polarised, 800 eV cutoff): 1.7 min on 16 vCPUs (AMD EPYC).", "Our DFT code, r²SCAN+U single point (36 atoms, 128 k-points, spin-polarised): 74 s on 16 vCPUs (AMD EPYC).", "Together these used 46 vCPU-minutes."]}}